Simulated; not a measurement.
{"formula": "Co2NiGe", "space_group": "P4/mmm", "property": "altermagnetism and spin splitting", "method": {"name": "r²SCAN", "program": "dft", "known_error": "Its classing of a given order agreed with a second analysis for all 137 antiferromagnets in our tests, so it is as sure as the calculated order and structure."}, "notes": ["The remaining notes are on the crystal's structure and ground state.", "r²SCAN puts the magnetic metals Cr, Fe and Co too low in energy beside many of their compounds, so one that has been made can seem unstable, most of all where that element is among its competing phases.", "r²SCAN can give a metal moments that are too large, or that the real one lacks, and can choose the wrong order."], "structure": {"cell": {"a": 3.483, "c": 3.757}, "sites": [["Co", "2e", 0, 0.5, 0.5], ["Ni", "1a", 0, 0, 0], ["Ge", "1c", 0.5, 0.5, 0]], "relaxed_in": "r²SCAN", "starting_structure": "a calculated one from the Alexandria database"}, "values": {"is_altermagnet": false, "largest_spin_moment_within_a_sphere_μB": 1.66, "best_other_order_less_best_altermagnet_meV_per_magnetic_atom": -335}, "ground_state": {"method": "r²SCAN", "program": "dft", "energy_above_hull_meV_per_atom": 57, "magnetic_order": "antiferromagnetic"}, "notes_on_the_results": {"notes": ["In the calculated order, spins are parallel out to 3.48 Å, and opposed in all of the Co–Co pairs at 3.76 Å and in all at 4.49 Å. The real crystal's pattern can be another.", "It isn't an altermagnet, since a translation takes one spin's atoms to the other's, which makes the two spins' bands the same at every k-point. Of the orders that were searched, the best altermagnet lies 335 meV per Co higher. That compares the best order of each sort on the structure and k-points of the search's rougher runs, and so leaves out what each gains by relaxing."]}}